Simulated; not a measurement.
{"formula": "KSmMgCl6", "space_group": "P-31c", "property": "band gap", "method": {"name": "HSE06, without phonons or spin–orbit coupling", "program": "our DFT code"}, "notes": ["HSE06's band edges were sought on its k-mesh, at points where the ground state's bands lie at or near their edges, and where its own levels pointed to a narrower gap. So a place that symmetry doesn't fix is usually taken from those bands, and is only rough.", "Real 4f levels can lie within the gap, and absorb light below it.", "Coordinates of k are in the reciprocal axes of the conventional cell.", "The remaining notes are on the crystal's structure and ground state.", "Sm is calculated as trivalent, with its 4f electrons held in the core, so their moment and levels are left out. Its PAW file is pslibrary's, regenerated with an added f projector that was set by agreement with VASP.", "Sm's empty 4f level may really lie below the conduction band, and narrow the gap."], "structure": {"cell": {"a": 6.791, "c": 13.041}, "sites": [["K", "2b", 0, 0, 0], ["Sm", "2c", "1/3", "2/3", 0.25], ["Mg", "2d", "2/3", "1/3", 0.25], ["Cl", "12i", 0.0212, 0.3804, 0.6373]], "relaxed_in": "r²SCAN+rVV10", "starting_structure": "a calculated one from the Alexandria database"}, "values": {"band_gap_eV": 6.47, "gap_type": "indirect, but nearly direct", "valence_top_at": "near k = (0.33, 0, 0)", "conduction_bottom_at": "Γ", "least_direct_gap_eV": 6.49, "least_direct_gap_at": "Γ"}, "ground_state": {"method": "r²SCAN+rVV10", "program": "our DFT code", "energy_above_hull_meV_per_atom": 48, "band_gap_eV": 5.57, "magnetic_order_without_4f_moments": "none"}, "notes_on_the_results": {"on_the_method": {"known_error": "In our tests on 19 halides to which it gave over 6 eV, HSE06 was 2 eV narrower than the measured gap on average."}}, "run_times": {"this_property": ["Our DFT code, HSE06 single point with band energies (18 atoms, 12 k-points, bands at 5 k-points): 2.7 min on 16 vCPUs (Intel Xeon)."]}}